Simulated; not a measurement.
{"formula": "AlVSbO6", "space_group": "P4_2nm", "property": "infrared spectrum", "method": {"name": "r²SCAN+U (U = 1 eV on V), from the harmonic vibrations at Γ and the Born charges, with those charges from Berry phases, and with the electronic permittivity in HSE06", "program": "dft", "known_error": "In our tests of r²SCAN on 200 measured infrared and Raman lines of 41 crystals, half of the frequencies were within 1.6% and nine in ten within 7%, soft ones worst, but no intensity was compared with a measurement; none of those tests was on a magnet."}, "notes": ["In our tests HSE06's electronic permittivity was 5% below the measured one in MnO, and 7 to 25% below PBEsol+U's in four oxides.", "By symmetry, the optical modes are 3B1 + 9B2, seen in Raman spectra alone; 8A1 + 14E, seen in both Raman and infrared spectra; and 3A2, seen in neither.", "Only a few kinds of bond are examined in naming a mode's motion, so it may also stretch others.", "The lines are at their harmonic, transverse frequencies. Stability away from Γ wasn't calculated. Intensities are areas, averaged over directions and for a mole of the formula as it's written. A relative one has the largest as 100, and is null where symmetry forbids the line. Brackets give the direction of the field that is absorbed. Only the main shares of the kinetic energy are given.", "The values leave out spin–orbit coupling.", "The remaining notes are on the crystal's structure and ground state.", "r²SCAN+U can choose the wrong magnetic order, or give one to a crystal that really has none.", "A U can give moments to a compound with one d electron that really has none, as it does the metal SrVO₃, and VO₂, whose ions really pair."], "caution": "Some of these results are doubtful; see the notes after them.", "structure": {"cell": {"a": 4.498, "c": 8.955}, "sites": [["Al", "2a", 0, 0, 0], ["V", "2a", 0, 0, 0.3317], ["Sb", "2a", 0, 0, 0.6652], ["O", "4c", 0.1896, 0.1896, 0.1627], ["O", "4c", 0.1985, 0.1985, 0.8369], ["O", "4c", 0.2003, 0.2003, 0.4958]], "relaxed_in": "r²SCAN+U (U = 1 eV on V)", "starting_structure": "a guess, made by putting other elements into another crystal's structure, and relaxing or resizing it with learned potentials"}, "values": {"infrared_active_lines": 22, "strongest_line_cm-1": 258, "its_intensity_km_per_mol": 2197, "total_intensity_km_per_mol": 11195, "highest_polar_longitudinal_frequency_cm-1": 842, "lines": [{"frequency_cm-1": 132, "symmetry": "E (⊥ c)", "relative_intensity": 3, "raman_active": true, "kinetic_energy": "Sb 72%, V 20%"}, {"frequency_cm-1": 163, "symmetry": "B1", "relative_intensity": null, "raman_active": true, "kinetic_energy": "O 100%"}, {"frequency_cm-1": 196, "symmetry": "B2", "relative_intensity": null, "raman_active": true, "kinetic_energy": "Sb 70%"}, {"frequency_cm-1": 212, "symmetry": "E (⊥ c)", "relative_intensity": 5, "raman_active": true, "kinetic_energy": "V 43%, Al 34%, O 16%"}, {"frequency_cm-1": 258, "symmetry": "E (⊥ c)", "relative_intensity": 100, "raman_active": true, "kinetic_energy": "O 75%, Sb 24%"}, {"frequency_cm-1": 258, "symmetry": "A2", "relative_intensity": null, "raman_active": false, "kinetic_energy": "O 100%"}, {"frequency_cm-1": 279, "symmetry": "A2", "relative_intensity": null, "raman_active": false, "kinetic_energy": "O 100%"}, {"frequency_cm-1": 295, "symmetry": "E (⊥ c)", "relative_intensity": 50, "raman_active": true, "kinetic_energy": "V 61%, Sb 21%, O 15%"}, {"frequency_cm-1": 312, "symmetry": "B2", "relative_intensity": null, "raman_active": true, "kinetic_energy": "V 46%, O 28%, Sb 15%"}, {"frequency_cm-1": 330, "symmetry": "E (⊥ c)", "relative_intensity": 15, "raman_active": true, "kinetic_energy": "O 80%"}, {"frequency_cm-1": 342, "symmetry": "E (⊥ c)", "relative_intensity": 0, "raman_active": true, "kinetic_energy": "O 85%"}, {"frequency_cm-1": 361, "symmetry": "A1 (∥ c)", "relative_intensity": 3, "raman_active": true, "kinetic_energy": "Sb 52%, V 26%"}, {"frequency_cm-1": 384, "symmetry": "E (⊥ c)", "relative_intensity": 21, "raman_active": true, "kinetic_energy": "Al 77%, O 16%"}, {"frequency_cm-1": 389, "symmetry": "B2", "relative_intensity": null, "raman_active": true, "kinetic_energy": "Al 49%, O 38%"}, {"frequency_cm-1": 403, "symmetry": "B1", "relative_intensity": null, "raman_active": true, "kinetic_energy": "O 100%"}, {"frequency_cm-1": 413, "symmetry": "B1", "relative_intensity": null, "raman_active": true, "kinetic_energy": "O 100%"}, {"frequency_cm-1": 420, "symmetry": "E (⊥ c)", "relative_intensity": 20, "raman_active": true, "kinetic_energy": "Al 55%, V 19%"}, {"frequency_cm-1": 421, "symmetry": "A1 (∥ c)", "relative_intensity": 92, "raman_active": true, "kinetic_energy": "V 56%, O 35%", "motion": "stretches V–O"}, {"frequency_cm-1": 459, "symmetry": "A2", "relative_intensity": null, "raman_active": false, "kinetic_energy": "O 100%"}, {"frequency_cm-1": 463, "symmetry": "E (⊥ c)", "relative_intensity": 11, "raman_active": true, "kinetic_energy": "O 97%", "motion": "stretches Al–O and V–O"}, {"frequency_cm-1": 479, "symmetry": "A1 (∥ c)", "relative_intensity": 78, "raman_active": true, "kinetic_energy": "Al 73%, O 25%", "motion": "stretches Al–O"}, {"frequency_cm-1": 509, "symmetry": "E (⊥ c)", "relative_intensity": 0, "raman_active": true, "kinetic_energy": "O 94%", "motion": "stretches V–O"}, {"frequency_cm-1": 531, "symmetry": "E (⊥ c)", "relative_intensity": 20, "raman_active": true, "kinetic_energy": "O 92%", "motion": "stretches V–O"}, {"frequency_cm-1": 555, "symmetry": "B2", "relative_intensity": null, "raman_active": true, "kinetic_energy": "O 95%", "motion": "stretches Al–O and V–O"}, {"frequency_cm-1": 566, "symmetry": "A1 (∥ c)", "relative_intensity": 0, "raman_active": true, "kinetic_energy": "O 97%"}, {"frequency_cm-1": 574, "symmetry": "E (⊥ c)", "relative_intensity": 5, "raman_active": true, "kinetic_energy": "O 96%"}, {"frequency_cm-1": 613, "symmetry": "A1 (∥ c)", "relative_intensity": 0, "raman_active": true, "kinetic_energy": "O 99%", "motion": "stretches V–O"}, {"frequency_cm-1": 631, "symmetry": "E (⊥ c)", "relative_intensity": 0, "raman_active": true, "kinetic_energy": "O 93%", "motion": "stretches Al–O"}, {"frequency_cm-1": 651, "symmetry": "B2", "relative_intensity": null, "raman_active": true, "kinetic_energy": "O 88%", "motion": "stretches V–O and Al–O"}, {"frequency_cm-1": 651, "symmetry": "A1 (∥ c)", "relative_intensity": 0, "raman_active": true, "kinetic_energy": "O 99%"}, {"frequency_cm-1": 657, "symmetry": "E (⊥ c)", "relative_intensity": 85, "raman_active": true, "kinetic_energy": "O 89%"}, {"frequency_cm-1": 681, "symmetry": "B2", "relative_intensity": null, "raman_active": true, "kinetic_energy": "O 98%"}, {"frequency_cm-1": 716, "symmetry": "B2", "relative_intensity": null, "raman_active": true, "kinetic_energy": "O 64%, V 18%, Al 18%", "motion": "stretches V–O"}, {"frequency_cm-1": 732, "symmetry": "B2", "relative_intensity": null, "raman_active": true, "kinetic_energy": "O 81%"}, {"frequency_cm-1": 748, "symmetry": "A1 (∥ c)", "relative_intensity": 0, "raman_active": true, "kinetic_energy": "O 99%", "motion": "stretches Al–O"}, {"frequency_cm-1": 779, "symmetry": "A1 (∥ c)", "relative_intensity": 2, "raman_active": true, "kinetic_energy": "O 100%", "motion": "stretches V–O"}, {"frequency_cm-1": 814, "symmetry": "B2", "relative_intensity": null, "raman_active": true, "kinetic_energy": "O 100%"}]}, "ground_state": {"method": "r²SCAN+U", "program": "dft", "energy_above_hull_meV_per_atom": 0, "magnetic_order": "antiferromagnetic"}, "notes_on_the_results": {"notes": ["The second strongest line, at 421 cm⁻¹, is 92% as strong as the strongest, so a small error could make them change places.", "The Born charges, as means over directions and each element's atoms, are 3.45 for Al, 5.53 for V, 5.27 for Sb and −2.38 for O. A line's dipole needn't follow from the mean Born charges, since their principal values run from 4.13 to 6.59 for V and from −4.39 to −1.32 for O."]}, "run_times": {"this_property": ["r²SCAN+U finite-difference Γ-point phonons with their ground state (18 atoms, 72 k-points, spin-polarised): 3.1 min on 16 vCPUs (AMD EPYC).", "r²SCAN+U single point with Berry-phase polarisation, 22 runs (18 atoms, 196 k-points, spin-polarised): 15 to 40 s each on 16 vCPUs (AMD EPYC), summing to 9.1 min.", "HSE06 single point (18 atoms, 32 k-points, spin-polarised): 2.0 min on 16 vCPUs (AMD EPYC).", "HSE06 DFPT permittivity and Born charges with their ground state (18 atoms, 32 k-points, further k-points of its own for the field's response, spin-polarised): 3.7 min on 32 vCPUs (AMD EPYC).", "Together these used 5.7 vCPU-hours."]}}